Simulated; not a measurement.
{"formula": "C18H16O4S2", "space_group": "P-1", "property": "band gap", "method": {"name": "HSE06, without phonons or spin–orbit coupling, but for the values that name the coupling", "program": "dft", "known_error": ""}, "notes": ["HSE06's band edges were sought on its k-mesh, at points where the ground state's bands lie at or near their edges, and where its own levels pointed to a narrower gap. So a place that symmetry doesn't fix is usually taken from those bands, and is only rough.", "Coordinates of k are in the reciprocal axes of the conventional cell."], "values": {"band_gap_eV": 1.63, "gap_type": "indirect", "valence_top_at": "near k = (−0.41, 0.16, 0.1)", "conduction_bottom_at": "Γ", "least_direct_gap_eV": 1.75, "least_direct_gap_at": "near k = (−0.33, 0.04, 0.08)", "band_gap_with_spin_orbit_eV": 1.63}, "structure": {"cell": {"a": 4.774, "b": 9.218, "c": 9.199, "alpha": 105.48, "beta": 100.04, "gamma": 101.23}, "sites": [["C", "2i", 0.0355, 0.3025, 0.4091], ["C", "2i", 0.0499, 0.8287, 0.5503], ["C", "2i", 0.0968, 0.9194, 0.1042], ["C", "2i", 0.1162, 0.6702, 0.1456], ["C", "2i", 0.1897, 0.1437, 0.014], ["C", "2i", 0.2775, 0.0622, 0.1246], ["C", "2i", 0.3231, 0.9251, 0.6445], ["C", "2i", 0.3545, 0.6319, 0.248], ["C", "2i", 0.4474, 0.8687, 0.759], ["H", "2i", 0.075, 0.1451, 0.5448], ["H", "2i", 0.1025, 0.3844, 0.8473], ["H", "2i", 0.1311, 0.637, 0.025], ["H", "2i", 0.233, 0.396, 0.4613], ["H", "2i", 0.3362, 0.6645, 0.3685], ["H", "2i", 0.3362, 0.507, 0.2068], ["H", "2i", 0.4305, 0.032, 0.6287], ["H", "2i", 0.4302, 0.3075, 0.7583], ["O", "2i", 0.1634, 0.8393, 0.2004], ["O", "2i", 0.3567, 0.2624, 0.012], ["S", "2i", 0.2159, 0.691, 0.7445]], "relaxed_in": "r²SCAN+rVV10", "starting_structure": "a measured one from the Crystallography Open Database"}, "ground_state": {"method": "r²SCAN+rVV10", "program": "dft", "energy_above_hull_meV_per_atom": 241, "band_gap_eV": 1.0, "magnetic_order": "none"}, "notes_on_the_results": {"notes": ["Spin–orbit coupling doesn't change the gap in r²SCAN on this structure, and so is taken not to change HSE06's.", "The remaining notes are on the crystal's structure and ground state.", "Its volume ends 9% smaller than in the measured structure from which it began. The calculation leaves out thermal and zero-point expansion."]}, "run_times": {"this_property": ["HSE06 single point with band energies (40 atoms, 48 k-points, bands at 6 k-points): 43 s on 32 vCPUs (Intel Xeon).", "r²SCAN single point, 2 runs (40 atoms): 6 s (36 k-points) and 20 s (112 k-points) on 16 vCPUs.", "r²SCAN single point with band energies, 3 runs (40 atoms, 36 k-points): from 9 s (bands at 53 k-points) to 19 s (bands at 101 k-points) on 16 vCPUs (Intel Xeon), summing to 37 s.", "r²SCAN+SOC single point with band energies (40 atoms, 36 k-points, with a search for the band edges over many further k-points): 36 s on 16 vCPUs (Intel Xeon).", "Together these used 49 vCPU-minutes.", "Of these, the runs added for a study of the band edges with spin–orbit coupling (methods run: r²SCAN, r²SCAN+SOC) used 26 vCPU-minutes.", "A calculation may also rest on runs that weren't added for it."]}}